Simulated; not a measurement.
{"formula": "CrOCl", "space_group": "Pmmn", "property": "the thermal expansion, the Grüneisen parameter, and the volume and bulk modulus when warm", "method": {"name": "quasi-harmonic phonons, starting from the crystal as relaxed in r²SCAN+U+rVV10 (U = 1 eV on Cr)", "program": "The DFT code; the learned potential PET-OMat", "settings": {"functional": "r2SCAN+U", "axes": false}, "run_in": "r²SCAN+U+rVV10", "by_quantity": ["Grüneisen parameter: r²SCAN+U+rVV10, quasi-harmonic to first order, at 300 K", "heat capacity: r²SCAN+U+rVV10, quasi-harmonic to first order, at constant pressure, with the electrons' part, if any, at 300 K", "linear thermal expansion: r²SCAN+U+rVV10, quasi-harmonic to first order, at 300 K; a mean over directions", "mean linear thermal expansion: r²SCAN+U+rVV10, quasi-harmonic to first order; a mean over directions"], "in_general": "Phonons at a few wavevectors are calculated with the crystal pulled and pushed, after relaxing it in the chosen functional. Grüneisen's relation gives the expansion, at the volume of 0 K. Further anharmonicity and magnetic disorder are left out. For 50 simple crystals at 300 K, PBEsol and r²SCAN were typically 5–10% off measurement, and one time in ten a quarter off (Adachi, 2009; Corruccini and Gniewek, 1961; others). The DFT code gives the forces and stresses. Our own scripts take the compliance and the phonons by finite differences, and sum over the modes. Learned potentials, on structures that they relaxed, usually guide the choice of wavevectors and swelling.", "caveats": ["Learned potentials only chose its wavevectors and screened its stability.", "Here the full approximation takes each frequency as a straight line in the strain. In our test on seven cubic crystals, a fifth to a third of its rise over the first-order value came from that simplification.", "This first-order formula was chosen here over the full quasi-harmonic one because it matched measured expansions better, and this crystal may have been among those compared."]}, "caution": "Some of these results are doubtful; see the notes after them.", "values": {"mean_linear_thermal_expansion_at_300_K_by_r²SCAN+U_in_10⁻⁶/K": 12.1, "mean_linear_thermal_expansion_from_300_to_1000_K_by_r²SCAN+U_in_10⁻⁶/K": 13.4, "mean_Grüneisen_parameter_at_300_K_by_r²SCAN+U": 0.49, "thermal_pressure_coefficient_at_300_K_by_r²SCAN+U_in_MPa/K": 1.01, "Reuss_bulk_modulus_at_300_K_by_r²SCAN+U_in_GPa": null, "heat_capacity_at_constant_pressure_at_300_K_by_r²SCAN+U_in_J/(K·mol_of_atoms)": 19.8, "volume_at_300_K_with_vibrations_by_r²SCAN+U_in_Å³_per_atom": "16.03 (and 15.81 without them)", "mean_linear_thermal_expansion_at_300_K_in_the_full_quasi-harmonic_approximation_by_r²SCAN+U_in_10⁻⁶/K": null, "share_of_the_positive_part_of_the_expansion_at_300_K_that_modes_with_a_negative_Grüneisen_parameter_cancel_by_r²SCAN+U_in_%": 0}, "structure": {"origin_choice": 2, "cell": {"a": 3.19, "b": 3.858, "c": 7.706}, "sites": [["Cr", "2a", 0.25, 0.25, 0.1091], ["O", "2b", 0.25, 0.75, 0.0538], ["Cl", "2b", 0.25, 0.75, 0.6713]], "relaxed_in": "r²SCAN+U+rVV10 (U = 1 eV on Cr)", "starting_structure": "a calculated one from the Materials Project"}, "notes_on_the_results": {"notes": ["Thermal expansion, quasi-harmonic to first order, in the DFT code with r²SCAN+U+rVV10. The phonons are frozen waves at the 15 distinct wavevectors of a superlattice 12.8 Å across, in supercells of up to 24 atoms, with the crystal pulled and pushed by up to 0.8%. The modes that bend and part the layers lie in a small part of the zone, so our own scripts interpolate the force constants to a dense mesh, leaving out the long-range field of any polar mode. As a check, a set that samples the zone more coarsely (the 9 distinct wavevectors of a superlattice 10.0 Å across, in supercells of up to 24 atoms) gives a mean coefficient of 12.3 × 10⁻⁶/K and a mean Grüneisen parameter of 0.50.", "At 300 K the mean linear coefficient is 12.1 × 10⁻⁶/K. The mean coefficient is 7.0 at 100 K, 10.5 at 200 K, 12.9 at 400 K, 13.3 at 500 K, 13.7 at 700 K, 13.9 at 1000 K and 14.0 at 1300 K, and averages 13.4 from 300 to 1000 K. The modes and the stiffness are kept as at 0 K, so a real crystal's coefficient usually rises further when hot.", "At 300 K the coefficient is the mean Grüneisen parameter, 0.49, times the heat capacity, 2.06 J/(K cm³), over three times the bulk modulus, 27.9 GPa by Reuss's bound, all at the volume that zero-point motion gives at 0 K. The first two multiply to the thermal pressure coefficient, by which the pressure rises at fixed volume: 1.01 MPa/K. The full quasi-harmonic approximation, which lets the crystal soften as it swells, gives 14.5 × 10⁻⁶/K, which differs by over 15%, and so isn't counted as a result. In our test on alkali halides it was, in PBEsol, 30 to 60% above measurement, and in r²SCAN 10 to 25%, while the first-order value was within 10% in both. Here the full approximation takes each frequency as a straight line in the strain. In our test on seven cubic crystals, a fifth to a third of its rise over the first-order value came from that simplification.", "The lowest third of the modes, at 149 cm⁻¹ on average and with 62% of their kinetic energy on Cl, have a Grüneisen parameter of 0.74, and add 7.3 × 10⁻⁶/K to the mean coefficient. For the middle third (329 cm⁻¹, 55% on Cr) those are 0.41 and 3.5, and for the highest (526 cm⁻¹, 87% on O) 0.21 and 1.3. In the coarser set of wavevectors the parameters differ from these by up to 0.01, and the frequencies by up to 1%. Modes with a negative Grüneisen parameter cancel under 1% of what the rest adds. In the coarser set that share is 0%.", "Zero-point motion changes the static crystal's volume by +0.71%, and warming to 300 K by a further +0.73%, which makes 16.03 Å³ per atom. The bulk modulus, 31.4 GPa in the static crystal, changes far more steeply with that than a crystal's usually does. So the 24.3 GPa that it comes to when warm isn't counted as a result, and the coefficients, which are divided by it, are less sure. The heat capacity at 300 K is 19.7 J/(K·mol of atoms) at constant volume, and 19.8 at constant pressure.", "The calculated modes' frequencies follow, in cm⁻¹ at the volume of 0 K, with each one's Grüneisen parameter under an even pressure in brackets. At Γ: 102 (2.13), 124 (−0.14), 173 (0.75), 216 (0.94), 270 (0.47), 303 (0.24), 307 (0.54), 349 (0.23), 420 (0.31), 447 (0.16), 469 (0.15), 478 (0.14), 522 (0.57), 566 (0.00), 631 (0.37). At q = (0, 0, 1/2): 27 (10), 29 (9.37), 41 (9.68), 91 (−0.11), 129 (0.82), 168 (0.23), 207 (0.17), 273 (0.73), 303 (0.23), 304 (0.41), 363 (0.53), 418 (0.22), 447 (0.17), 469 (0.15), 478 (0.14), 522 (0.57), 595 (0.13), 631 (0.37). At q = (0, 1/4, 0): 54 (3.41), 86 (0.23), 98 (0.50), 118 (0.75), 169 (0.69), 184 (0.49), 248 (0.54), 276 (0.48), 306 (0.51), 325 (0.30), 370 (0.33), 400 (0.36), 439 (0.17), 459 (0.15), 467 (0.14), 531 (0.06), 664 (0.32), 683 (0.35). At q = (0, 1/4, 1/2): 49 (0.96), 90 (1.07), 102 (1.27), 119 (1.06), 166 (0.31), 181 (0.35), 245 (0.36), 279 (0.64), 305 (0.41), 330 (0.42), 373 (0.43), 392 (0.25), 439 (0.18), 459 (0.15), 466 (0.13), 541 (0.13), 666 (0.29), 667 (0.33). At q = (0, 1/2, 0): 2 × 104 (1.72), 2 × 147 (0.48), 2 × 150 (0.08), 2 × 296 (0.47), 2 × 328 (0.42), 2 × 394 (0.39), 2 × 432 (0.18), 2 × 485 (0.11), 2 × 677 (0.31). At q = (0, 1/2, 1/2): 2 × 95 (−0.32), 2 × 147 (0.47), 2 × 156 (1.02), 2 × 296 (0.47), 2 × 329 (0.44), 2 × 394 (0.37), 2 × 432 (0.18), 2 × 485 (0.11), 2 × 678 (0.32). At q = (1/4, 0, 1/4): 81 (0.82), 95 (1.59), 96 (0.75), 158 (0.37), 158 (0.03), 221 (0.41), 234 (0.43), 285 (0.21), 314 (0.49), 319 (0.47), 366 (0.31), 374 (0.43), 461 (0.15), 486 (0.14), 521 (0.10), 536 (0.54), 540 (0.10), 615 (0.39). At q = (1/4, 1/4, 1/4): 96 (0.38), 101 (1.38), 123 (0.56), 174 (0.37), 195 (0.33), 229 (0.42), 256 (0.44), 296 (0.47), 332 (0.39), 347 (0.41), 365 (0.35), 373 (0.35), 448 (0.15), 458 (0.18), 466 (0.22), 494 (0.11), 653 (0.33), 657 (0.34). At q = (1/4, 1/2, 1/4): 2 × 112 (0.65), 2 × 166 (0.43), 2 × 214 (0.37), 2 × 293 (0.52), 2 × 354 (0.42), 2 × 390 (0.31), 2 × 436 (0.22), 2 × 455 (0.13), 2 × 673 (0.31). At q = (1/2, 0, 0): 2 × 91 (1.20), 2 × 196 (0.02), 2 × 234 (0.12), 2 × 249 (0.72), 2 × 323 (0.41), 2 × 367 (0.42), 2 × 471 (0.15), 2 × 507 (0.10), 2 × 575 (0.46). At q = (1/2, 0, 1/2): 2 × 91 (1.20), 2 × 198 (0.25), 2 × 234 (0.12), 2 × 245 (0.40), 2 × 326 (0.59), 2 × 365 (0.35), 2 × 471 (0.15), 2 × 507 (0.12), 2 × 575 (0.47). At q = (1/2, 1/4, 0): 2 × 103 (0.91), 2 × 207 (0.09), 2 × 239 (0.55), 2 × 281 (0.40), 2 × 326 (0.48), 2 × 384 (0.33), 2 × 454 (0.16), 2 × 456 (0.19), 2 × 645 (0.34). At q = (1/2, 1/4, 1/2): 2 × 102 (0.80), 2 × 209 (0.27), 2 × 236 (0.34), 2 × 283 (0.45), 2 × 327 (0.54), 2 × 383 (0.29), 2 × 454 (0.16), 2 × 456 (0.19), 2 × 646 (0.34). At q = (1/2, 1/2, 0): 2 × 113 (0.72), 2 × 228 (0.17), 2 × 237 (0.54), 2 × 304 (0.42), 2 × 329 (0.50), 2 × 417 (0.25), 2 × 417 (0.23), 2 × 437 (0.20), 2 × 669 (0.31). At q = (1/2, 1/2, 1/2): 2 × 112 (0.58), 2 × 229 (0.19), 2 × 236 (0.51), 2 × 307 (0.50), 2 × 329 (0.50), 2 × 416 (0.24), 2 × 417 (0.22), 2 × 437 (0.18), 2 × 669 (0.31). Here q is in the reciprocal axes of the conventional cell.", "In DFT the crystal is stable at the wavevectors that were calculated, at the volume that it has at rest, and hasn't been tested elsewhere. It is stable throughout the zone in the learned potential PET-OMat, on a structure that the potential relaxed and DFT didn't. Left out are defects, melting and other changes of phase, and any anharmonicity beyond the modes' shift with strain. The spins keep their order at 0 K, so what its loss does to the volume, which makes Invar and other magnets shrink, is left out too. In our test in r²SCAN+rVV10 on four simple layered crystals, none of them a halide, the mean coefficient was up to 15% off the measured one, and an axis's up to a third."], "on_the_method": {"caveats": ["The full quasi-harmonic approximation, which lets the crystal soften as it swells and here, as a simplification, takes each frequency as a straight line in the strain, gives 14.5 × 10⁻⁶/K, which differs by over 15%, and so isn't counted as a result. In our test on alkali halides it was, in PBEsol, 30 to 60% above measurement, and in r²SCAN 10 to 25%, while the first-order value was within 10% in both.", "In DFT the crystal is stable at the wavevectors that were calculated, at the volume that it has at rest, and hasn't been tested elsewhere. It is stable throughout the zone in the learned potential PET-OMat, on a structure that the potential relaxed and DFT didn't. Left out are defects, melting and other changes of phase, and any anharmonicity beyond the modes' shift with strain. The spins keep their order at 0 K, so what its loss does to the volume, which makes Invar and other magnets shrink, is left out too. In our test in r²SCAN+rVV10 on four simple layered crystals, none of them a halide, the mean coefficient was up to 15% off the measured one, and an axis's up to a third."]}}, "run_times": {"this_calculation": ["The learned potential PET-OMat, relaxation, and quasi-harmonic phonons in supercells (6-atom unit cell): 38 s on 4 vCPUs (AMD EPYC).", "r²SCAN+U+rVV10 single point, 16 runs (6 atoms, 216 k-points, spin-polarised): 6 to 10 s each on 4 vCPUs (AMD EPYC), summing to 2.1 min.", "r²SCAN+U+rVV10 single point, 136 runs (spin-polarised): from 6 s (6 atoms, 216 k-points) to 2.2 min (24 atoms, 72 k-points) on 16 vCPUs, summing to 68 min.", "Together these used 18 vCPU-hours."]}}